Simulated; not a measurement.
{"film": "amorphous In–Ga–Zn oxide (In:Ga:Zn = 1:3:2)", "defect": "one added H", "method": "Plane-wave PAW DFT in VASP 6.6.1, with the potentials In_d, Ga_d_GW, Zn, O and H, at 450 eV, in a periodic amorphous cell of about 72 metal atoms, made self-consistent at the one k-point (¼, ¼, ¼). Each run begins with a rough one in PBEsol, which in a charged cell gives a BRMIX warning, as it starts from neutral atoms. Every run is a single point at a structure that r²SCAN relaxed in our DFT code, in a cell that a learned potential had quenched. A defect's structure is a minimum from a search about one site. It needn't be the lowest there, nor its charge the stable one. The cell has one defect for about 100 O, and a uniform background cancels any charge. Its O are matched to the perfect film's by the least movement, which also names any vacant site, and a distance from the defect is from the nearest of that site and its H. r²SCAN and LAK are meta-GGAs, and HSE06 is a screened hybrid. A quadrupole coupling, as NMR sees it, is C_Q = eQV_zz/h, where V_zz is the largest principal value in size of the electric field gradient at the nucleus, with the atoms at rest and no spin. η is that tensor's asymmetry, from 0 to 1, and near 1 the sign of C_Q means little. Q is 2.85783 for ²H, −25.58 for ¹⁷O, 772 for ¹¹⁵In, 107 for ⁷¹Ga and 122 for ⁶⁷Zn, in mb (Pyykkö, Mol. Phys. 116, 1328, 2018), the last good to 8%. The cores are frozen, so their polarisation is left out. The atoms described are any H, any hydroxyl's O, the nearest metal to any H on metal and, where electrons are trapped, the nearby metal or pair of metals whose spheres gain most s electrons in r²SCAN. Beside an H, those must also match the metals that hold the electrons in our DFT code. If that leaves no O or no metal, the most changed one is added, which is that within 4 Å whose 1s level the defect moves most, up or down. In, Ga and Zn count as bonded to O within 2.65, 2.35 and 2.5 Å, and to H within 2.45, 2.2 and 2.25, and H to O within 1.3.", "film's_making": "The film is modelled by 8 cubic, periodic and stoichiometric cells of 168 atoms, with no surface and no hydrogen of their own. A learned potential cooled each from a melt, at 10 K/ps from 1,900 to 700 K, at no pressure. r²SCAN relaxed the cells to zero pressure, though a cube keeps a shear stress of about 1 GPa, and aged them: it put a vacancy (neutral, and +2) or a proton at each O, or a hydride beside each metal atom, relaxed, undid that and relaxed again, and kept any form that was over 0.04 eV lower with no O–O or metal–metal bond. A wider search can still find lower ones. A sputtered or ALD film isn't made so, and its structure may differ.", "known_errors": "Against PySCF's r²SCAN with all electrons in 11 small molecules, the gradients at In, Ga and Zn were on average 10 to 12% too small with the usual potentials, and 2 to 4% with semicore ones, which free the next s and p shells. With either they were about 4% too small at O, and 3% too large at H. In four cells of amorphous InGaZnO₄, semicore potentials raised In's by 10%, Ga's by 9% and Zn's by 4%. No value here is corrected for that. In five defects' cells with the usual potentials, a cutoff of 600 eV or four k-points moved an element's in r²SCAN by under 1% on average. No larger cell was tried, and no second code has repeated a film.", "lab_check": "Against seven measured couplings of Zn, Ga and O in crystalline oxides and hydroxides, r²SCAN's median miss was 20%, which misses our bar of 15%, LAK's 20% and HSE06's 18%. r²SCAN's were 20 to 26% too small at three Ga, 43% at the one Zn, and up to 17% too large at three O. With semicore potentials, which we tried afterwards, its median miss was 18%. We found none at In or H, or in a film.", "series": "Quadrupole couplings: added H atoms in amorphous In–Ga–Zn oxide (In:Ga:Zn = 1:3:2)", "cell": {"name": "cell 4, site 157", "atoms_with_no_defect": "In12 Ga36 Zn24 O96", "side_Å": 12.92, "film's_density_g/cm³": 5.48}, "charge": "−1", "hydrogen_is": "H on metal", "atoms_within_4_Å_of_the_defect_or_described_below,_by_their_numbers_in_this_cell,_xyz_in_Å": "H 168: 0.00 0.00 0.00; Zn 57: 0.82 -0.57 1.33; Zn 71: -1.08 -0.71 -1.05; O 119: 0.29 -1.66 -1.94; O 137: -0.82 -0.70 2.40; O 115: 2.01 1.06 1.41; Ga 33: -2.36 -0.53 1.49; O 157: 2.22 0.90 -1.60; O 82: -2.49 1.21 0.85; Ga 13: 1.92 -0.88 -2.10; O 156: -2.70 -1.43 -0.08; O 103: -2.27 0.48 -2.03; O 99: 0.06 2.96 -1.41; O 127: 1.86 -2.23 1.71; Ga 45: 3.12 1.38 -0.01; O 81: -0.35 2.85 1.99; Ga 34: 1.22 2.18 -2.55; O 134: -0.49 -3.59 0.33; Ga 21: 1.29 2.28 2.65; Ga 29: -3.46 1.17 -0.76; O 165: 0.25 1.06 -3.74; Zn 63: -0.22 3.92 0.30; O 94: 3.26 -1.87 -1.27; Ga 47: -2.14 2.45 2.28", "about_this_form": ["This form came from a search for H on metal, which usually isn't the lowest at this charge: in r²SCAN a hydroxyl beside a metal–metal bond is often lower."], "nuclei": [{"nucleus": "²H of atom 168", "is": "an H on metal", "neighbours_(and_how_many_O_each_metal_has)": "Zn at 1.66 Å (3 O), Zn at 1.67 Å (3 O); nearest O at 2.57 and 2.63 Å", "C_Q_MHz": {"r²SCAN": 0.074, "LAK": 0.076, "HSE06": 0.077}, "η": {"r²SCAN": 0.2, "LAK": 0.19, "HSE06": 0.21}}, {"nucleus": "¹⁷O of atom 103", "is": "the most changed O within 4 Å", "neighbours_(and_how_many_O_each_metal_has)": "Ga at 1.83 Å (4 O), Ga at 1.87 Å (4 O), Zn at 1.95 Å (3 O)", "from_the_defect_Å": 3.08, "in_the_perfect_film": "Zn at 1.85 Å (4 O), Ga at 1.85 Å (4 O), Ga at 1.88 Å (4 O)", "moved_from_there_Å": 0.26, "in_the_perfect_film_in_r²SCAN": {"C_Q_MHz": 5.97, "η": 0.62}, "C_Q_MHz": {"r²SCAN": 5.49, "LAK": 5.12, "HSE06": 5.67}, "η": {"r²SCAN": 0.92, "LAK": 0.96, "HSE06": 0.94}}, {"nucleus": "⁶⁷Zn of atom 57", "is": "the nearest metal to an H on metal", "neighbours": "O at 1.96, 2.00 and 2.03 Å; H at 1.66 Å; nearest metal Zn at 3.04 Å", "from_the_defect_Å": 1.66, "in_the_perfect_film": "O at 1.94, 2.01, 2.03 and 2.05 Å; nearest metal Ga at 3.13 Å", "moved_from_there_Å": 0.4, "in_the_perfect_film_in_r²SCAN": {"C_Q_MHz": 7.4, "η": 0.96}, "C_Q_MHz": {"r²SCAN": 19.6, "LAK": 19.9, "HSE06": 19.7}, "η": {"r²SCAN": 0.1, "LAK": 0.11, "HSE06": 0.12}}], "other_atoms_within_4_Å": {"columns": "the atom (and its neighbours), its distance from the defect in Å, C_Q in MHz in the perfect film in r²SCAN, the same here in r²SCAN, LAK and HSE06, and η here in r²SCAN", "rows": ["Zn 71 (3 O and 1 H, was 4 O) 1.67 -29.1 -21.9 -21.9 -22.3 0.75", "O 119 (InGaZn) 2.57 4.52 4.76 4.37 4.96 0.74", "O 137 (GaZn2) 2.63 5.50 4.37 -4.04 4.56 0.93", "O 115 (Ga2Zn) 2.67 6.44 6.13 5.72 6.31 0.50", "Ga 33 (4 O) 2.84 -18.2 -17.0 -17.0 -17.9 0.18", "O 157 (Ga3) 2.88 5.91 6.23 5.80 6.44 0.12", "O 82 (Ga3) 2.90 5.89 5.54 5.18 5.71 0.45", "Ga 13 (4 O) 2.98 -12.6 9.5 9.4 9.7 0.92", "O 156 (Ga2Zn) 3.05 -6.14 -5.01 -4.73 -5.21 0.81", "O 99 (GaZn2) 3.28 5.22 5.35 5.00 5.47 0.79", "O 127 (Ga2Zn) 3.37 6.09 6.21 5.85 6.38 0.31", "Ga 45 (4 O) 3.41 -17.1 -16.0 -16.0 -16.6 0.14", "O 81 (Ga2Zn) 3.49 6.31 6.39 6.01 6.56 0.60", "Ga 34 (4 O) 3.57 -11.9 12.6 12.6 13.2 0.95", "O 134 (InGaZn) 3.64 5.01 4.52 4.24 4.71 0.12", "Ga 21 (4 O) 3.72 -9.1 -6.8 -6.8 -7.1 0.52", "Ga 29 (4 O) 3.73 16.6 15.8 15.7 16.5 0.53", "O 165 (Ga3) 3.89 5.67 5.61 5.24 5.81 0.33", "Zn 63 (4 O) 3.93 18.0 16.6 16.8 16.7 0.63", "O 94 (Ga2Zn) 3.97 5.26 5.15 4.74 5.35 0.42", "Ga 47 (4 O) 3.98 16.6 17.6 17.9 18.2 0.68"]}, "run_times": ["r²SCAN ground state, with core levels and field gradients, in VASP, 2 runs (168 to 169 atoms): 820 to 835 s each on 16 vCPUs (AMD EPYC, Intel Xeon).", "LAK ground state, with core levels and field gradients, in VASP (169 atoms): 659 s on 16 vCPUs (Intel Xeon).", "HSE06 ground state, with core levels and field gradients, in VASP (169 atoms): 3,112 s on 16 vCPUs (AMD EPYC)."]}